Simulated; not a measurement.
{"formula": "LaSiP", "space_group": "Cmcm", "property": "orbital make-up of the electronic states", "method": {"name": "r²SCAN, with Löwdin's projections of the states", "program": "our DFT code", "known_error": "In our tests on 61 crystals, our DFT code and VASP agreed within 0.05 eV on a centre and 1 point on a share nine times in ten, but another choice of orbitals often changes a share by 10 to 60% of itself, and typically moves a centre by 0.1 eV, or by 0.3 for an early metal's d and 0.7 for a metal's p."}, "notes": ["Our DFT code projects the states on free atoms' orbitals, made orthogonal by Löwdin's method, and our own script averages over energy, so counts and shares are approximate.", "A shell's centre is the mean energy of the middle 80% of its filled states, over all its element's atoms, and its marks are the means around their 10% and 90% points. Its count includes its share of the bonds, so a formally empty shell has one too.", "Energies are from the Fermi level, and states are counted down to −12 eV, or −17 for La 5d, Si 3p and P 3p. A shell may have gaps between its marks, so its centre is a mean and needn't be a level. Weight in a distant band can pull a mark far out, and the centre too.", "Densities of states are of both spins, and are converged to about 5%, except beside narrow peaks and in dips. Those at the Fermi level are averaged over about 0.1 eV, so beside a steep edge they take in its tail.", "The rest of the states lies in shells that aren't named, such as most elements' outer s, or in no orbital, as between the atoms. Most metals' empty p shells aren't projected on, so their neighbours' counts and shares take in part of that weight.", "The d shell of La is wide enough to take in part of the neighbours' states, so its weight in the filled states and at the Fermi level can be too high.", "The f shell of La is empty in the free atom, so its count is mixed in from other states, and its weight in the filled states and at the Fermi level depends much on the projection."], "values": {"filled_shells": {"La 5d": {"electrons_per_atom": 2.0, "centre_eV": null, "lower_mark_eV": null, "upper_mark_eV": -0.8}, "La 4f": {"electrons_per_atom": 0.2, "centre_eV": -1.9, "lower_mark_eV": -5.4, "upper_mark_eV": -0.4}, "Si 3p": {"electrons_per_atom": 2.7, "centre_eV": null, "lower_mark_eV": null, "upper_mark_eV": -1.3}, "P 3p": {"electrons_per_atom": 3.7, "centre_eV": -3.08, "lower_mark_eV": -5.4, "upper_mark_eV": -1.5}}, "states_at_the_fermi_level_per_eV_per_atom": 0.21, "mean_states_per_eV_per_atom_in_ranges_from_the_fermi_level": {"−1.5 to 0 eV": 0.31, "−0.3 to 0 eV": 0.18, "0 to 0.3 eV": 0.24, "0 to 1.5 eV": 0.49}, "shares_at_the_fermi_level_percent": {"La 5d": 43, "Si 3p": 23, "La 4f": 12, "P 3p": 11, "the rest": 10}, "states_at_the_fermi_level_per_eV_per_atom_of_its_element": {"La 5d": 0.27, "La 4f": 0.074, "Si 3p": 0.15, "P 3p": 0.07}}, "structure": {"cell": {"a": 4.199, "b": 15.361, "c": 4.324}, "sites": [["La", "4c", 0, 0.1311, 0.25], ["Si", "4c", 0, 0.4719, 0.25], ["P", "4c", 0, 0.3298, 0.25]], "relaxed_in": "r²SCAN", "starting_structure": "a calculated one from the Alexandria database"}, "ground_state": {"method": "r²SCAN", "program": "our DFT code", "energy_above_hull_meV_per_atom": 98, "magnetic_order": "none"}, "notes_on_the_results": {"notes": ["Part of La 5d lies far down, among the s bands, which pull its lower mark down to −9.3 eV, and can pull its centre too, which comes out at −3.23 eV, so neither is given as a value.", "Part of Si 3p lies far down, among the s bands, which pull its lower mark down to −9.5 eV, and can pull its centre too, which comes out at −4.33 eV, so neither is given as a value.", "Within 1.5 eV of the Fermi level the density of states, per eV and atom and averaged over about 0.1 eV, is highest (1.04) at the upper end of that range. Within 1.5 eV of the Fermi level it is lowest (0.18) at −0.10 eV."]}, "run_times": {"this_property": ["Our DFT code, r²SCAN single point with density of states (6 atoms, 648 k-points, 3,840-point k-mesh for the density of states): 16 s on 16 vCPUs (AMD EPYC)."]}}